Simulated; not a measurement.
{"material": "AlN with La on 33.3% of the cation sites, as a (0001) film at -2% biaxial strain", "wanted": "its permittivity, stiffness and piezoelectric constants", "series": ["AlN with 16 X on cation sites, in a cell of 48 formula units, as a film at -2% strain: the element X changes", "AlN with n La on cation sites, in a cell of 48 formula units, as a film at -2% strain: the number n changes", "AlN with 16 La on cation sites, in a cell of 48 formula units, as a film: the strain changes"], "method": "Plane-wave PAW DFT in our DFT code, at 0 K, in a neutral periodic cell of 48 formula units, Al32La16N48, with a smooth cutoff centred at 570 eV (510 in HSE06). Structures were searched with the learned potential PET-MAD, and relaxed on the forces of r²SCAN+rVV10. The cations are in one fixed quasi-random arrangement. The film is a bulk cell with no surfaces, whose plane is held at this strain from the same composition's stress-free wurtzite phase (positive is tensile). Its height is free. Values in r²SCAN, PBEsol and LDA are each relaxed again in that functional, on its own lattice. Gaps are between the last filled and the first empty level on four k-points that include Γ, after a search for lower electronic states, and HSE06's are on the r²SCAN+rVV10 structures. Optical permittivities and Born charges are by perturbation theory, on k-points that our DFT code refines. The ions' harmonic response, the stiffness and the Berry phases are by finite differences on the k-point (¼, ¼, ¼).", "definitions": "Permittivities are relative and at fixed strain, stiffnesses are at fixed field, and piezoelectric constants are the proper ones. All are those of one domain, with no part from moving walls, hopping defects or a change of phase. Axis 3 is c, from a cation to the anion that it bonds along c, and the tensors are averaged about it. d33f = e33/C33 and e31f = e31 − e33·C13/C33 are a clamped film's, kt² = e33²/(e33² + ε₀·ε33·C33), and the sound speed is the longitudinal one at open circuit. Stiffnesses are the slopes of the stress in the strained state, and C13 is that of σ3. The effective polar frequency is that at which one vibration with all the Born charges' strength would give the ions' part of the permittivity. The shifts are means along axis 3, for a field or a strain along it, and linearity is tested only there. Coordinations are Hoppe's effective ones.", "known_errors": ["Mean errors of r²SCAN+rVV10 against measurements at room temperature, with marks that were set beforehand: undoped wurtzites' stiffness, 5% on 15 values (mark 10%); undoped wurtzites' piezoelectric constants, 17% on 6 values (mark 20%); undoped wurtzites' static permittivity, 8% on 5 values (mark 15%); AlScN's stiffness, 5% on 14 values (mark 10%) and 8% on 6 changes with doping (mark 50%); AlScN's piezoelectric constants e, 10% on 11 values (mark 20%) and 22% on 2 changes with doping (mark 50%); AlScN's piezoelectric constants d, 13% on 7 values (mark 30%); d33 in wurtzite alloys other than AlScN, 57% on 4 values (mark 30%), which misses; their gain in d33, 37% on 6 changes with doping (mark 50%); AlN alloys' coupling, 36% on 7 values (mark 30%) and 65% on 2 changes with doping (mark 50%), which misses; AlN alloys' sound speed, 6% on 5 values (mark 7%) and 20% on 3 changes with doping (mark 50%); AlN alloys' static permittivity, 19% on 8 values (mark 20%); wurtzites' optical permittivity, 12% on 11 values (mark 10%) and 37% on 5 changes with doping (mark 50%), which misses.", "For AlN and its alloys alone, the sizes were off by these amounts: static permittivity −35 to +15% (9 values); constants e −13 to +24% (14 values); constants d −22 to +28% (9 values); coupling −4 to +94% (7 values); stiffness −16 to +14% (19 values); optical permittivity −6 to −3% (3 values).", "Most alloys' measured values are films' or resonators', and laboratories differ by up to about half, so that error may not all be the method's. Strained films, GaN's piezoelectric constants and hosts other than AlN, GaN and ZnO weren't checked against measurements.", "Against denser k-meshes, in three alloys, the semilocal permittivities, stiffnesses and e33 moved by 0.2% at most, and the shears' e by under 2%.", "In 8 polar cells VASP, along our DFT code's patterns of shifts, differed on average by 12.6% in the ions' part of ε33, 1.2% in e33 and 0.3% in C33.", "In 12 nitride alloys, the standard deviation between two or three quasi-random arrangements was 0 to 8% in e33, 1 to 12% in d33f and 0 to 5% in ε33."], "phases": {"wurtzite": {"static_permittivity_33": {"r²SCAN+rVV10": 17.64, "r²SCAN": 17.81, "PBEsol": 18.51, "LDA": 18.28}, "static_permittivity_11": {"r²SCAN+rVV10": 15.66, "r²SCAN": 15.64, "PBEsol": 16.66, "LDA": 16.53}, "optical_permittivity_33": {"r²SCAN+rVV10": 6.09, "r²SCAN": 6.04, "PBEsol": 6.75, "LDA": 6.71}, "optical_permittivity_11": {"r²SCAN+rVV10": 6.05, "r²SCAN": 5.99, "PBEsol": 6.74, "LDA": 6.71}, "e33_C_per_m2": {"r²SCAN+rVV10": 0.76, "r²SCAN": 0.66, "PBEsol": 0.88, "LDA": 0.96}, "e31_C_per_m2": {"r²SCAN+rVV10": -0.86, "r²SCAN": -0.84, "PBEsol": -0.92, "LDA": -0.96}, "e15_C_per_m2": {"r²SCAN+rVV10": -0.89, "r²SCAN": -0.86, "PBEsol": -0.9, "LDA": -0.93}, "d33f_pm_per_V": {"r²SCAN+rVV10": 3.1, "r²SCAN": 2.79, "PBEsol": 3.69, "LDA": 3.8}, "e31f_C_per_m2": {"r²SCAN+rVV10": -1.19, "r²SCAN": -1.13, "PBEsol": -1.3, "LDA": -1.37}, "thickness_coupling_kt2_percent": {"r²SCAN+rVV10": 1.5, "r²SCAN": 1.2, "PBEsol": 1.9, "LDA": 2.2}, "C33_GPa": {"r²SCAN+rVV10": 244, "r²SCAN": 236, "PBEsol": 239, "LDA": 253}, "C11_GPa": {"r²SCAN+rVV10": 219, "r²SCAN": 218, "PBEsol": 205, "LDA": 215}, "C12_GPa": {"r²SCAN+rVV10": 130, "r²SCAN": 127, "PBEsol": 121, "LDA": 129}, "C13_GPa": {"r²SCAN+rVV10": 104, "r²SCAN": 102, "PBEsol": 102, "LDA": 107}, "C44_GPa": {"r²SCAN+rVV10": 40, "r²SCAN": 40, "PBEsol": 38, "LDA": 39}, "sound_speed_along_c_km_per_s": {"r²SCAN+rVV10": 7.05, "r²SCAN": 6.95, "PBEsol": 6.98, "LDA": 7.1}, "gap_eV": {"r²SCAN+rVV10": 2.24, "r²SCAN": 2.26, "PBEsol": 1.8, "LDA": 1.84, "HSE06": 3.0}, "lattice_constants_A": {"r²SCAN+rVV10": [3.31, 5.494], "r²SCAN": [3.319, 5.504], "PBEsol": [3.309, 5.484], "LDA": [3.28, 5.443]}, "what_explains_them_in_r²SCAN+rVV10": {"c_over_a": 1.66, "mean_u": 0.3758, "least_and_most_buckling_of_a_column_A": [0.26, 0.96], "volume_per_cation_site_A3": 26.06, "density_g_per_cm3": 4.989, "by_element": {"Al": {"coordination": 3.9, "bond_A": 1.917, "bader_charge_e": 2.47, "born_charge_11_33_e": [2.63, 2.77], "shift_against_N_pm_per_MV_per_cm": 0.42, "shift_against_N_pm_per_percent_of_strain": 0.26}, "La": {"coordination": 4.0, "bond_A": 2.362, "bader_charge_e": 1.78, "born_charge_11_33_e": [3.88, 3.96], "shift_against_N_pm_per_MV_per_cm": 0.64, "shift_against_N_pm_per_percent_of_strain": 1.68}, "N": {"coordination": 3.0, "bond_A": 1.941, "bader_charge_e": -2.24, "born_charge_11_33_e": [-3.05, -3.16]}}, "mean_stress_in_the_plane_GPa": -4.9, "effective_polar_frequency_11_33_per_cm": [417, 395], "ions'_part_of_the_permittivity_33": {"linear": 11.55, "between fields of ±1 MV/cm": 11.54}, "with_the_ions_clamped": {"e33_C_per_m2": -0.8, "C33_GPa": 352}, "ions'_part_of_e33_C_per_m2": {"linear": 1.56, "between strains of ±0.5%": 1.55}}}}, "changes": {"from": "AlN with La on 33.3% of the cation sites, as a (0001) film at 0% biaxial strain", "the wurtzite phase's static permittivity along c": {"r²SCAN+rVV10": -0.15, "r²SCAN": -0.21, "PBEsol": -0.2, "LDA": -0.12, "methods_agree_on_the_sign": "yes"}, "the wurtzite phase's e33, in C/m²": {"r²SCAN+rVV10": -0.39, "r²SCAN": -0.42, "PBEsol": -0.42, "LDA": -0.4, "methods_agree_on_the_sign": "yes"}, "the wurtzite phase's d33 with its plane clamped, in pm/V": {"r²SCAN+rVV10": -1.71, "r²SCAN": -1.82, "PBEsol": -2.07, "LDA": -1.94, "methods_agree_on_the_sign": "yes"}, "the wurtzite phase's thickness coupling kt², in %": {"r²SCAN+rVV10": -1.9, "r²SCAN": -1.8, "PBEsol": -2.4, "LDA": -2.4, "methods_agree_on_the_sign": "yes"}, "the wurtzite phase's C33, in GPa": {"r²SCAN+rVV10": 5, "r²SCAN": 2, "PBEsol": 14, "LDA": 15, "methods_agree_on_the_sign": "yes"}}, "r²SCAN+rVV10_structure_of_the_wurtzite_phase": {"cell_A": [[9.93, 0.0, 0.0], [0.0, 11.466, 0.0], [0.0, 0.0, 10.988]], "fractional_positions": {"Al": "0.9945 0.0259 0.9834; 0.1659 0.2432 0.9950; 0.9963 0.1517 0.2284; 0.9962 0.0208 0.4983; 0.1408 0.2629 0.5004; 0.9873 0.1707 0.7401; 0.1532 0.4110 0.7523; 0.9949 0.6804 0.2853; 0.1630 0.9364 0.2724; 0.9883 0.5030 0.5259; 0.9822 0.6683 0.7539; 0.1511 0.9195 0.7558; 0.3284 0.1699 0.2628; 0.5114 0.4060 0.2514; 0.5290 0.2524 0.4531; 0.3250 0.4919 0.0106; 0.4920 0.7407 0.9918; 0.5263 0.9223 0.2605; 0.5280 0.7499 0.5064; 0.5141 0.9016 0.7347; 0.8187 0.2443 0.9584; 0.6841 0.1494 0.2614; 0.6923 0.9915 0.4909; 0.8376 0.2489 0.5078; 0.6716 0.1521 0.7113; 0.8311 0.4143 0.7297; 0.6406 0.5000 0.9815; 0.8530 0.9217 0.2644; 0.6898 0.5064 0.5107; 0.8349 0.7529 0.5162; 0.6737 0.6690 0.7359; 0.8427 0.9242 0.7342", "La": "0.1494 0.4017 0.2544; 0.9701 0.4799 0.9933; 0.1126 0.7671 0.0236; 0.1655 0.7720 0.5097; 0.3353 0.9845 0.0166; 0.5163 0.2648 0.0300; 0.3671 0.0216 0.4911; 0.3244 0.1617 0.7413; 0.5286 0.3881 0.7489; 0.3501 0.6734 0.2391; 0.3480 0.4770 0.5009; 0.3420 0.6689 0.7694; 0.6626 0.0085 0.9948; 0.8182 0.3966 0.2702; 0.7908 0.7663 0.9946; 0.6808 0.6644 0.2573", "N": "0.0060 0.9963 0.1782; 0.1639 0.2110 0.1679; 0.9896 0.1794 0.4228; 0.1294 0.4216 0.4620; 0.0007 0.0118 0.6773; 0.1276 0.2602 0.6751; 0.9947 0.1836 0.9214; 0.1798 0.4008 0.9391; 0.9768 0.5384 0.2046; 0.1514 0.7722 0.2556; 0.9749 0.6565 0.4580; 0.1523 0.9649 0.4356; 0.9947 0.5022 0.7080; 0.1334 0.7594 0.7311; 0.9605 0.6595 0.9205; 0.1410 0.9486 0.9226; 0.3490 0.0028 0.2447; 0.5142 0.2339 0.2491; 0.3164 0.2283 0.4255; 0.5660 0.4165 0.4146; 0.3309 0.9553 0.6999; 0.5180 0.2138 0.6250; 0.3283 0.1728 0.9509; 0.4769 0.4357 0.9439; 0.3525 0.4634 0.1858; 0.5254 0.7946 0.1505; 0.3686 0.6785 0.4567; 0.5496 0.8969 0.4282; 0.3152 0.4746 0.7058; 0.5322 0.7537 0.6728; 0.3233 0.6602 0.9987; 0.5107 0.8794 0.9029; 0.6882 0.9961 0.2186; 0.8263 0.2159 0.1496; 0.6941 0.1587 0.4335; 0.8392 0.4123 0.4854; 0.6751 0.9914 0.6709; 0.8287 0.2452 0.6802; 0.6614 0.1766 0.8820; 0.7754 0.3996 0.9039; 0.6455 0.4775 0.1517; 0.8647 0.7711 0.2071; 0.6843 0.6652 0.4659; 0.8548 0.9160 0.4465; 0.6899 0.5157 0.6781; 0.8336 0.7586 0.6941; 0.6242 0.6476 0.9098; 0.8556 0.9440 0.9066"}}, "run_times": ["one phase's search with PET-MAD, and its r²SCAN+rVV10 relaxations in our DFT code (96 atoms): 301 s on 4 vCPUs (AMD EPYC).", "one phase's search with PET-MAD, and its r²SCAN+rVV10 relaxations in our DFT code (96 atoms): 223 s on 8 vCPUs (AMD EPYC).", "one phase's r²SCAN+rVV10 relaxations in our DFT code as a clamped film, with starts and steps from PET-MAD (96 atoms): 516 s on 8 vCPUs (Intel Xeon).", "r²SCAN+rVV10 relaxations and responses to fields and strains, for 1 phase, in our DFT code (96 atoms): 911 s on 16 vCPUs (AMD EPYC).", "the phases relaxed again in r²SCAN, in our DFT code, with steps from PET-MAD (96 atoms): 239 s on 8 vCPUs (AMD EPYC).", "r²SCAN relaxations and responses to fields and strains, for 1 phase, in our DFT code (96 atoms): 1,491 s on 16 vCPUs (AMD EPYC 9755).", "the phases relaxed again in PBEsol, in our DFT code, with steps from PET-MAD (96 atoms): 135 s on 8 vCPUs (Intel Xeon).", "PBEsol relaxations and responses to fields and strains, for 1 phase, in our DFT code (96 atoms): 676 s on 16 vCPUs (Intel Xeon).", "the phases relaxed again in LDA, in our DFT code, with steps from PET-MAD (96 atoms): 179 s on 8 vCPUs (Intel Xeon).", "LDA relaxations and responses to fields and strains, for 1 phase, in our DFT code (96 atoms): 896 s on 16 vCPUs (AMD EPYC 9755).", "HSE06 single points in our DFT code, with a search for lower electronic states (96 atoms): 12 s on one H100."]}